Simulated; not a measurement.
{"series": "XPS lines: Cl on the dangling bonds in a stack of SiO₂ on the polar faces of 4H-SiC", "what_changes": "the site. The atom with the hole differs too, as each member says", "about": "These values are gathered from the members' own records, and the series may have further members that aren't given here. A pair of members is compared in the methods that have both. The methods disagree on it if two put it in opposite orders, each by more than any stated margin, and it's otherwise too close to tell if one is within that margin. Signs are counted likewise. A percentage is null where the mean size is within the margin. Agreement between methods doesn't show that they're right.", "quantities": [{"quantity": "the added atom's Cl 2p₃/₂ binding energy from the valence edge of 4H-SiC, in eV, with the defect in charge 0", "methods_and_checks": ["XPS binding energies by ΔSCF in VASP 6.6.1, with plane waves to 420 eV and PAW potentials, in the screened hybrid HSE06, the meta-GGA r²SCAN and the GGA PBEsol, each self-consistent. A binding energy is the total energy with one core electron taken from one atom, less the ground state's, with the atoms held. The valence electrons relax about the hole. The hole is spherical and has no spin, and the other core electrons are frozen, so there are no multiplets, spin–orbit splittings, satellites or widths. The structures were relaxed beforehand in our DFT code's HSE06. The runs have the one k-point (¼, ¼, ¼). The electron leaves the cell, and the hole's periodic images are removed by this study's own solution of Komsa and Pasquarello's model, with the layers' calculated optical permittivities. That leaves a lone hole at its nearest interface, with the thick layer on each side going on for ever, and with any layer of under 8.5 Å between them as it is. No layer has free carriers. The defect has the lowest form that a search found near its site, from starts that were built by rule or proposed by learned potentials. It's named as it was built, and its bonds show what it became. Only a few of the added and near atoms have a hole. Most near ones were picked for a bond to an added atom or for the largest change of their potential in our DFT code, so they aren't typical. Each charge has the spin that a search for lower electronic states found in our DFT code, and keeps it with the hole. Of the charges that stayed at the defect, those given are up to three that HSE06 has lowest as the Fermi level crosses the gap of 4H-SiC, with the one at its top, and the neutral one of a bare O vacancy. None under −4 was tried, and those over +4 only for some impurities and added protons. The defect's own images are removed by that model too, with static permittivities, and its cell is lined up with the clean stack at the far atoms. Each binding energy is calculated as a difference from the same line in a gas, and put on an absolute scale by the measured Cl 2p₃/₂ at 207.22 eV in HCl (as given in Jolly, Lawrence Berkeley Laboratory report LBL-2565, 1974, on an old scale that is probably about 0.2 eV low). A shift uses no measured value. The valence edge of 4H-SiC is its bulk's, at the layer's middle in the clean stack, in each functional's own bands, and a crystal's includes spin–orbit coupling. Its distance from this cell's last filled level is our DFT code's, with r²SCAN's for PBEsol. A measurement from the Fermi level is higher by that level's height over the edge. Against measurements, this study's HSE06 values (r²SCAN's at metals) were off on average by 0.32 eV (28.4%) in 55 shifts of atoms at interfaces or defects (with the right sign in 50 of the 51 of 0.3 eV or more), 0.33 eV (12.1%) in 16 shifts between layers (with the right sign in 16 of the 16 of 0.3 eV or more) and 0.42 eV (42% of a typical shift of 1 eV) in 38 lines counted from another element's or from a metal's Fermi level. Our marks are 25% with nine right signs in ten for each of the first two groups, and 0.5 eV for the third. By those, the first misses. Without GeO₂'s values, whose miss led us to change Ge's PAW file, the first group was 0.29 eV (26.6%) off, and the first misses. 49 more measured values have no calculated one. A measured peak's assignment to a bonding is itself often inferred, and some were measured on another shell, as Ga's and Ge's 3d. As a test of the frozen core, HSE06's shifts between gas molecules were set against all-electron ΔSCF in PySCF: Cl 2p was, on average over 2 shifts, 0.04 eV (4%) too large. Each value is one atom's, in one small model, and atoms of one bonding differ by a few tenths of an eV in a glass. The core is frozen but for the hole."], "members": [{"member": "a dangling bond on C, backed by three Si, with Cl (built at H185), 0.1 Å into the 4H-SiC from interface 2: Cl283, added, with bonds to one C", "HSE06": 198.02, "r²SCAN": 198.41, "PBEsol": 198.66}, {"member": "a dangling bond on Si, backed by three O, with Cl (built at H189), 5.0 Å into the amorphous SiO₂ from interface 1: Cl283, added, with bonds to one Si", "HSE06": 198.02, "r²SCAN": 198.49, "PBEsol": 198.68}], "agreement": {"margin": 0.1, "all methods": {"on_each_member's_sign": {"agree": 2, "disagree": 0}, "on_each_pair's_order": {"agree": 0, "disagree": 0, "too_close_to_tell": 1}}, "r²SCAN against HSE06": {"on_each_member's_sign": {"agree": 2, "disagree": 0}, "on_each_pair's_order": {"agree": 0, "disagree": 0, "too_close_to_tell": 1}, "mean_difference": 0.43, "mean_absolute_difference_as_percent_of_the_mean_size": 0.2, "mean_absolute_difference_in_changes_between_members_as_percent_of_their_mean_size": null}, "PBEsol against HSE06": {"on_each_member's_sign": {"agree": 2, "disagree": 0}, "on_each_pair's_order": {"agree": 0, "disagree": 0, "too_close_to_tell": 1}, "mean_difference": 0.65, "mean_absolute_difference_as_percent_of_the_mean_size": 0.3, "mean_absolute_difference_in_changes_between_members_as_percent_of_their_mean_size": null}}}, {"quantity": "the change that the defect makes in an atom's O 1s binding energy, in eV, with the defect in charge 0", "methods_and_checks": ["XPS binding energies by ΔSCF in VASP 6.6.1, with plane waves to 420 eV and PAW potentials, in the screened hybrid HSE06, the meta-GGA r²SCAN and the GGA PBEsol, each self-consistent. A binding energy is the total energy with one core electron taken from one atom, less the ground state's, with the atoms held. The valence electrons relax about the hole. The hole is spherical and has no spin, and the other core electrons are frozen, so there are no multiplets, spin–orbit splittings, satellites or widths. The structures were relaxed beforehand in our DFT code's HSE06. The runs have the one k-point (¼, ¼, ¼). The electron leaves the cell, and the hole's periodic images are removed by this study's own solution of Komsa and Pasquarello's model, with the layers' calculated optical permittivities. That leaves a lone hole at its nearest interface, with the thick layer on each side going on for ever, and with any layer of under 8.5 Å between them as it is. No layer has free carriers. The defect has the lowest form that a search found near its site, from starts that were built by rule or proposed by learned potentials. It's named as it was built, and its bonds show what it became. Only a few of the added and near atoms have a hole. Most near ones were picked for a bond to an added atom or for the largest change of their potential in our DFT code, so they aren't typical. Each charge has the spin that a search for lower electronic states found in our DFT code, and keeps it with the hole. Of the charges that stayed at the defect, those given are up to three that HSE06 has lowest as the Fermi level crosses the gap of 4H-SiC, with the one at its top, and the neutral one of a bare O vacancy. None under −4 was tried, and those over +4 only for some impurities and added protons. The defect's own images are removed by that model too, with static permittivities, and its cell is lined up with the clean stack at the far atoms. Each binding energy is calculated as a difference from the same line in a gas, and put on an absolute scale by the measured O 1s at 539.9 eV in H₂O (as given in Huang, J. Chem. Theory Comput., 20, 7990, 2024). A shift uses no measured value. The valence edge of 4H-SiC is its bulk's, at the layer's middle in the clean stack, in each functional's own bands, and a crystal's includes spin–orbit coupling. Its distance from this cell's last filled level is our DFT code's, with r²SCAN's for PBEsol. A measurement from the Fermi level is higher by that level's height over the edge. Against measurements, this study's HSE06 values (r²SCAN's at metals) were off on average by 0.32 eV (28.4%) in 55 shifts of atoms at interfaces or defects (with the right sign in 50 of the 51 of 0.3 eV or more), 0.33 eV (12.1%) in 16 shifts between layers (with the right sign in 16 of the 16 of 0.3 eV or more) and 0.42 eV (42% of a typical shift of 1 eV) in 38 lines counted from another element's or from a metal's Fermi level. Our marks are 25% with nine right signs in ten for each of the first two groups, and 0.5 eV for the third. By those, the first misses. Without GeO₂'s values, whose miss led us to change Ge's PAW file, the first group was 0.29 eV (26.6%) off, and the first misses. 49 more measured values have no calculated one. A measured peak's assignment to a bonding is itself often inferred, and some were measured on another shell, as Ga's and Ge's 3d. Of the shifts in the first two groups, O's 12 were 0.50 eV (32.1%) off. As a test of the frozen core, HSE06's shifts between gas molecules were set against all-electron ΔSCF in PySCF: O 1s was, on average over 15 shifts, 0.02 eV (1%) off. Each value is one atom's, in one small model, and atoms of one bonding differ by a few tenths of an eV in a glass. The core is frozen but for the hole."], "members": [{"member": "a dangling bond on C, backed by three Si, with Cl (built at H185), 0.1 Å into the 4H-SiC from interface 2: O273, 3.3 Å from the defect's centre, with bonds to two Si", "HSE06": -0.27, "r²SCAN": -0.28, "PBEsol": -0.26}, {"member": "a dangling bond on Si, backed by three O, with Cl (built at H189), 5.0 Å into the amorphous SiO₂ from interface 1: O224, 2.3 Å from the defect's centre, with bonds to two Si", "HSE06": 0.23, "r²SCAN": 0.22, "PBEsol": 0.21}], "agreement": {"margin": 0.1, "all methods": {"on_each_member's_sign": {"agree": 2, "disagree": 0}, "on_each_pair's_order": {"agree": 1, "disagree": 0}}, "r²SCAN against HSE06": {"on_each_member's_sign": {"agree": 2, "disagree": 0}, "on_each_pair's_order": {"agree": 1, "disagree": 0}, "mean_difference": -0.01, "mean_absolute_difference_as_percent_of_the_mean_size": 4.0, "mean_absolute_difference_in_changes_between_members_as_percent_of_their_mean_size": 0.0}, "PBEsol against HSE06": {"on_each_member's_sign": {"agree": 2, "disagree": 0}, "on_each_pair's_order": {"agree": 1, "disagree": 0}, "mean_difference": -0.005, "mean_absolute_difference_as_percent_of_the_mean_size": 6.0, "mean_absolute_difference_in_changes_between_members_as_percent_of_their_mean_size": 6.0}}}]}